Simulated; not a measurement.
{"title": "On CuCl₂(001), one Cu atom takes 2 SMe₂", "sort": "ligand addition", "process": "A model of a step in thermal atomic layer etching. Materials and reagents are varied systematically, so this pair needn't be a known or workable etch.", "surface": "CuCl₂(001). The reacting atom is one of the top Cu atoms, chosen for its low coordination. It starts with 4 Cl as neighbours, of which no Cl is terminal.", "notation": "Each energy is that of its equation's right side less the left, so it's negative where energy is released. What isn't in square brackets is a gas. SMe₂ is dimethyl sulfide.", "series": [{"series": "On chlorides, heavier halides and chlorinated surfaces, a metal atom takes 2 SMe₂", "what_changes": "the surface", "here": "CuCl₂(001)"}, {"series": "On CuCl₂(001), one Cu atom takes 2 of a neutral base", "what_changes": "the ligand", "here": "SMe₂"}, {"series": "On CuCl₂(001), one Cu atom takes one SMe₂ after another", "what_changes": "their number", "here": 2}], "method": {"slab": "The slab was cut from the crystal, at r²SCAN+rVV10's lattice, as a stoichiometric and nonpolar one whose ending the learned potential PET-MAD chose. Both its sides were relaxed in r²SCAN+rVV10 before its lowest atoms were held. Its ions start in high spin, all parallel. The searches for lower electronic states keep that order, and no Hubbard U is used. For this record DFT relaxed all but the 30 held atoms of the slab's 90 (Cu₃₀Cl₆₀), in a periodic cell of 13.04 by 13.04 Å at 101° (1.67 nm²) that is 27.5 Å high.", "dft": "Plane-wave PAW DFT in our DFT code, with a cutoff of 570 eV (around which the plane waves fade out), the Γ point alone, Gaussian smearing of 0.02 eV and a dipole correction. Each gas is one molecule in a box, at the same cutoff. Structures were converged on r²SCAN+rVV10's own forces, to 0.03 eV/Å unless a doubt says otherwise, by our optimiser, in which a learned potential only chooses the next point. Each energy is then a single point with a search for lower electronic states, magnetic ones included. The values in HSE06-D3(BJ), rev-vdW-DF2 and RPBE are such single points on r²SCAN+rVV10's structures, and not those methods' own minima or saddles. RPBE has no dispersion term, so can put a state that dispersion binds, as it does a large adsorbed molecule, far too high.", "search": "Each changed surface was searched with the potential PET-MAD-S 1.6, learned from r²SCAN without spin, with D3(BJ) added, in 144 to 480 relaxations from random starts, short hot dynamics, ligands placed anew and hops of anions. The lowest forms were then annealed and ranked again by a second learned potential, for further starts. Only forms in which every ligand is whole and bonded to the reacting atom, and no other metal atom has moved by over 1.6 Å, were counted. Those counts include a deeper search, from new starts and with more moves of anions, for the surface with 2 SMe₂ on its Cu atom and the surface without its Cu atom and 2 Cl. The vacancy was also searched without the limit on moves, which gained 0.1 eV at most. Molecules' shapes and spins were searched with the learned potential OrbMol-v2. DFT relaxed the lowest one or few of each, and its own lowest is given. A lower form may exist.", "crystal": "The bulk crystal is CuCl₂ in the space group C2/m, relaxed in r²SCAN+rVV10, with a 7×7×4 mesh of k-points. It starts as a ferromagnet, and its largest moment in μB ends at 0.7 in HSE06-D3(BJ), 0.5 in RPBE, 0.5 in rev-vdW-DF2 and 0.6 in r²SCAN+rVV10."}, "known_errors": ["This sort of step hasn't been checked against measurements on surfaces.", "A search with twice the effort and another seed led DFT to a form of one of the changed surfaces over 0.1 eV lower in 11 of 46 repeated cases (by up to 1.33 eV). Those repeats were made without any deeper search. On halides, slabs with 1.5 to 2.1 times the atoms changed 12 cases' energies by 0.076 eV on average (2.1% of their mean size), and by at most 0.22. VASP, on the same structures and where it found the same total moments, changed 26 cases' energies by 0.035 eV on average (1.3% of their mean size), and by at most 0.18. A finer k-mesh changed 24 cases' energies by 0.007 eV on average (0.2% of their mean size), and by at most 0.08.", "With two or more ligands on the atom, one search alone can miss a far lower form. ", "Molecules and crystals passed our check of the changes between like cases, against measured or tabulated enthalpies, which include the vibrations that these energies lack. r²SCAN+rVV10's mean errors, with their shares of the enthalpies' mean size, were 0.17 eV (5%) for 19 sublimations of halides, 0.10 eV (9%) for 13 gaseous dimers and adducts, 0.31 eV (33%) for 9 gas reactions that each exchange two to four F for Cl (half of it from InF₃ alone) and 0.33 eV (35%) for 4 reactions that form gaseous acetylacetonates. In the first two groups its values mostly lie above the enthalpies. On r²SCAN+rVV10's structures the four shares were 4, 8, 50 and 52% in HSE06-D3(BJ); 11, 10, 39 and 46% in rev-vdW-DF2; 43, 42, 41 and 53% in RPBE; 4, 5, 35 and 24% in ωB97M-V.", "Energies are electronic ones, extrapolated to no smearing, with no zero-point, thermal or entropy terms and no spin–orbit coupling. They hold for this slab and coverage, and the slab's size wasn't varied for this case.", "These are differences between minima. No barrier was calculated, nor any decomposition of the ligands, and each gas is the one written molecule, though some would condense or form larger ones."], "values": [{"quantity": "energy to take up the last ligand", "definition": "[the surface with 1 SMe₂ on its Cu atom] + SMe₂ → [the surface with 2 SMe₂ on its Cu atom]", "eV": {"r²SCAN+rVV10": -0.45, "HSE06-D3(BJ)": -0.45, "rev-vdW-DF2": -0.38, "RPBE": 0.07}, "agreement": "The 3 methods with dispersion agree on the sign, and span 0.07 eV, or 16% of r²SCAN+rVV10's value. RPBE, without dispersion, has the opposite sign to r²SCAN+rVV10."}, {"quantity": "energy for the atom to leave with its ligands", "definition": "[the surface with 2 SMe₂ on its Cu atom] → [the surface without its Cu atom and 2 Cl] + CuCl₂(SMe₂)₂", "eV": {"r²SCAN+rVV10": 2.04, "HSE06-D3(BJ)": 2.2, "rev-vdW-DF2": 1.85, "RPBE": -0.28}, "agreement": "The 3 methods with dispersion agree on the sign, and span 0.35 eV, or 17% of r²SCAN+rVV10's value. RPBE, without dispersion, has the opposite sign to r²SCAN+rVV10."}, {"quantity": "energy for the atom to leave as its plain halide", "definition": "[the starting surface] → [the surface without its Cu atom and 2 Cl] + CuCl₂", "eV": {"r²SCAN+rVV10": 3.57, "HSE06-D3(BJ)": 3.71, "rev-vdW-DF2": 2.79, "RPBE": 1.26}, "agreement": "The 3 methods with dispersion agree on the sign, and span 0.92 eV, or 26% of r²SCAN+rVV10's value. RPBE, without dispersion, has the same sign as r²SCAN+rVV10."}, {"quantity": "energy of the whole removal from this site", "definition": "[the starting surface] + 2 SMe₂ → [the surface without its Cu atom and 2 Cl] + CuCl₂(SMe₂)₂", "eV": {"r²SCAN+rVV10": 1.31, "HSE06-D3(BJ)": 1.58, "rev-vdW-DF2": 0.87, "RPBE": 0.11}, "agreement": "The 3 methods with dispersion agree on the sign, and span 0.71 eV, or 54% of r²SCAN+rVV10's value. RPBE, without dispersion, has the same sign as r²SCAN+rVV10."}, {"quantity": "energy of the whole removal from the bulk crystal", "definition": "[one Cu atom's share of the bulk crystal] + 2 SMe₂ → CuCl₂(SMe₂)₂", "eV": {"r²SCAN+rVV10": -0.25, "HSE06-D3(BJ)": -0.02, "rev-vdW-DF2": -0.35, "RPBE": -0.62}, "agreement": "The 3 methods with dispersion agree on the sign, and span 0.33 eV, or 132% of r²SCAN+rVV10's value. RPBE, without dispersion, has the same sign as r²SCAN+rVV10."}], "notes": ["In 5 of the slabs the program warned of a lower magnetic state than the order that is kept.", "In the search for the surface with 1 SMe₂ on its Cu atom, the learned potential met a form 0.33 eV below its own lowest, in which a ligand was no longer bonded to the reacting atom, and which DFT didn't calculate. That form was passed over, so the state may be metastable.", "In the search for the surface with 2 SMe₂ on its Cu atom, the learned potential met a form 0.51 eV below its own lowest, in which a ligand was no longer bonded to the reacting atom, and which DFT didn't calculate. That form was passed over, so the state may be metastable.", "With 2 SMe₂, the Cu atom has moved 2.5 Å from its site, and is already partly removed.", "In RPBE and rev-vdW-DF2 a slab has next to no gap where r²SCAN+rVV10 gives it one, so those values are less sure.", "HSE06-D3(BJ)'s values are less sure, since the program warned of the surface with 1 SMe₂ on its Cu atom, the surface with 2 SMe₂ on its Cu atom and the surface without its Cu atom and 2 Cl (changed order, lower energy magnetic state).", "rev-vdW-DF2's values are less sure, since the program warned of the starting surface, the surface with 1 SMe₂ on its Cu atom, the surface with 2 SMe₂ on its Cu atom, the surface without its Cu atom and 2 Cl and CuCl₂ (lower energy magnetic state, changed order, unconfirmed state, fractionally occupied shell).", "RPBE's values are less sure, since the program warned of the starting surface, the surface with 1 SMe₂ on its Cu atom, the surface with 2 SMe₂ on its Cu atom, the surface without its Cu atom and 2 Cl and CuCl₂ (lower energy magnetic state, changed order, unconfirmed state, changed orbitals)."], "states": {"about": "All of these are r²SCAN+rVV10's, unless a key names another method. An atom's number is its place in the cell, and a bonded neighbour is any atom within about 1.3 times the sum of the covalent radii. Atoms' moments are Hirshfeld's. A slab's gap and edges are those of the whole thin slab at its k-points, surface states and underside included, so they aren't the material's own. Where a molecule has no bound empty level, its LUMO is a state of its box. The dipole is the whole cell's, and is positive where its positive end is on top. Numbers differ from state to state. Positions are those of the reacting atom, its ligands and their bonded neighbours, or of the atoms around a vacancy, with the vacuum along +z.", "each": [{"state": "the starting surface", "formula": "Cu₃₀Cl₆₀", "bonded_neighbours_Å": {"Cu22": "Cl46 2.28, Cl54 2.28, Cl73 2.28, Cl81 2.28"}, "bonds_that_tie_it_to_the_surface_Å": {"Cu22": [2.28, 2.28, 2.28, 2.28]}, "bader_charges_e": {"Cu22": 1.01}, "moments_muB": {"cell": 30.0, "Cu22": 0.58, "sizes on the other Cu": "0.58 to 0.58"}, "gap_eV": {"r²SCAN+rVV10": 0.87, "HSE06-D3(BJ)": 2.53}, "band_edges_from_the_vacuum_eV": {"r²SCAN+rVV10": {"highest_filled": -7.12, "lowest_empty": -6.25}, "HSE06-D3(BJ)": {"highest_filled": -7.99, "lowest_empty": -5.46}}, "dipole_e_Å": 0.0, "positions_Å": "Cu22 5.84 7.99 13.11; Cl46 7.50 8.77 11.75; Cl54 5.40 6.21 11.75; Cl73 6.27 9.77 14.47; Cl81 4.18 7.21 14.47"}, {"state": "the surface with 1 SMe₂ on its Cu atom", "formula": "Cu₃₀C₂H₆SCl₆₀", "other_starts_relaxed_by_dft_lie_higher_by_eV": [0.0, 0.01, 0.02], "bonded_neighbours_Å": {"Cu22": "Cl73 2.28, Cl55 2.35, Cl46 2.37, Cl81 2.40, S91 2.35"}, "bonds_that_tie_it_to_the_surface_Å": {"Cu22": [2.28, 2.35, 2.37, 2.4]}, "ligands'_bonds_to_metal_atoms_Å": ["SMe₂: S91–Cu22 2.35"], "rise_from_its_starting_place_Å": 1.49, "bader_charges_e": {"Cu22": 0.93, "S91": 0.1, "sum over the ligands": 0.32}, "moments_muB": {"cell": 30.0, "Cu22": 0.53, "S91": 0.19, "sizes on the other Cu": "0.57 to 0.60"}, "gap_eV": {"r²SCAN+rVV10": 0.62, "HSE06-D3(BJ)": 2.3}, "dipole_e_Å": 1.02}, {"state": "the surface with 2 SMe₂ on its Cu atom", "formula": "Cu₃₀C₄H₁₂S₂Cl₆₀", "other_starts_relaxed_by_dft_lie_higher_by_eV": [0.0, 0.03, 0.12], "bonded_neighbours_Å": {"Cu22": "Cl81 2.30, Cl73 2.35, Cl55 2.42, S91 2.35, S100 2.36"}, "bonds_that_tie_it_to_the_surface_Å": {"Cu22": [2.3, 2.35, 2.42]}, "ligands'_bonds_to_metal_atoms_Å": ["SMe₂: S91–Cu22 2.35", "SMe₂: S100–Cu22 2.36"], "rise_from_its_starting_place_Å": 2.44, "bader_charges_e": {"Cu22": 0.87, "S91": 0.01, "S100": 0.14, "sum over the ligands": 0.52}, "moments_muB": {"cell": 30.0, "Cu22": 0.48, "S100": 0.17, "sizes on the other Cu": "0.57 to 0.60"}, "gap_eV": {"r²SCAN+rVV10": 0.5, "HSE06-D3(BJ)": 1.95}, "band_edges_from_the_vacuum_eV": {"r²SCAN+rVV10": {"highest_filled": -5.0, "lowest_empty": -4.5}, "HSE06-D3(BJ)": {"highest_filled": -5.85, "lowest_empty": -3.9}}, "dipole_e_Å": 1.96, "positions_Å": "Cu22 6.06 7.84 15.55; Cl55 7.73 6.39 14.57; Cl73 6.12 9.98 14.57; Cl81 4.16 7.28 14.37; S91 5.02 7.09 17.52; C92 3.45 7.99 17.53; C93 4.44 5.41 17.28; H94 3.68 9.06 17.52; H95 2.88 7.74 16.64; H96 2.91 7.73 18.43; H97 5.31 4.77 17.19; H98 3.85 5.12 18.15; H99 3.84 5.35 16.37; S100 7.80 8.78 16.84; C101 6.97 9.83 18.04; C102 8.48 7.51 17.90; H103 6.43 10.59 17.47; H104 6.29 9.26 18.67; H105 7.73 10.31 18.66; H106 8.97 6.79 17.25; H107 9.22 7.96 18.56; H108 7.70 7.02 18.49"}, {"state": "SMe₂", "formula": "C₂H₆S", "bader_charges_e": {"S1": 0.01}}, {"state": "the surface without its Cu atom and 2 Cl", "formula": "Cu₂₉Cl₅₈", "other_starts_relaxed_by_dft_lie_higher_by_eV": [0.18, 0.59], "bonded_neighbours_Å": {"Cl53": "Cu24 2.13, Cu10 2.65", "Cl45": "Cu18 2.13, Cu6 2.65", "Cu24": "Cl53 2.13, Cl84 2.23, Cl61 2.26, Cl81 2.55", "Cu18": "Cl45 2.13, Cl69 2.23, Cl39 2.26, Cl70 2.55", "Cu10": "Cl54 2.27, Cl51 2.28, Cl62 2.29, Cl59 2.32, Cl53 2.65", "Cu6": "Cl54 2.27, Cl51 2.28, Cl46 2.29, Cl43 2.32, Cl45 2.65"}, "moments_muB": {"cell": 29.0, "sizes on the other Cu": "0.57 to 0.59"}, "gap_eV": {"r²SCAN+rVV10": 0.5, "HSE06-D3(BJ)": 2.05}, "dipole_e_Å": 0.07, "positions_Å": "Cu6 9.26 7.32 13.03; Cu10 7.19 4.78 13.03; Cu18 7.91 10.75 12.78; Cu24 3.55 5.42 12.78; Cl45 7.45 8.87 11.88; Cl53 5.30 6.25 11.88"}, {"state": "CuCl₂(SMe₂)₂", "formula": "CuC₄H₁₂S₂Cl₂", "other_starts_relaxed_by_dft_lie_higher_by_eV": [0.1], "bonded_neighbours_Å": {"Cu1": "Cl2 2.19, Cl3 2.19, S13 2.32, S4 2.32"}, "bader_charges_e": {"Cu1": 0.83, "Cl2": -0.63, "Cl3": -0.63, "S4": 0.07, "S13": 0.07}, "moments_muB": {"molecule": 1.0, "Cu1": 0.48, "Cl2": 0.12, "Cl3": 0.12, "S4": 0.12}, "homo_lumo_gap_eV": {"r²SCAN+rVV10": 1.14, "HSE06-D3(BJ)": 2.57}, "positions_Å": "Cu1 9.54 8.94 9.77; Cl2 8.94 6.86 10.12; Cl3 9.19 10.86 8.77; S4 8.71 9.54 11.86; C5 6.96 9.45 11.47; C6 8.88 11.31 12.09; H7 6.74 8.41 11.23; H8 6.74 10.09 10.61; H9 6.38 9.76 12.34; H10 9.93 11.52 12.29; H11 8.28 11.62 12.94; H12 8.58 11.83 11.18; S13 11.32 8.51 8.33; C14 10.37 8.14 6.85; C15 11.98 6.88 8.68; H16 9.65 7.35 7.07; H17 11.05 7.85 6.05; H18 9.85 9.06 6.58; H19 12.56 6.95 9.60; H20 11.17 6.17 8.82; H21 12.64 6.58 7.86"}, {"state": "CuCl₂", "formula": "CuCl₂", "bonded_neighbours_Å": {"Cu1": "Cl2 2.03, Cl3 2.03"}, "bader_charges_e": {"Cu1": 0.87, "Cl3": -0.43}, "moments_muB": {"molecule": 1.0, "Cu1": 0.49, "Cl2": 0.26, "Cl3": 0.26}}]}, "run_times": ["r²SCAN+rVV10 relaxation in our DFT code, with the learned potential PET-MAD choosing the steps, 16 runs (87 to 108 atoms): 189 to 1,258 s each on 16 vCPUs (AMD EPYC, Intel Xeon).", "r²SCAN+rVV10 single point in our DFT code, with a search for lower electronic states, 16 runs (87 to 108 atoms): 120 to 612 s each on 16 vCPUs (AMD EPYC, Intel Xeon, Intel Xeon 6975P-C).", "search for low forms with the learned potential PET-MAD and D3(BJ), 7 runs (87 to 108 atoms): 1,081 to 2,254 s each on 16 vCPUs (AMD EPYC).", "search for low forms with the learned potential PET-MAD and D3(BJ) (90 atoms): 885 s on 32 vCPUs (Intel Xeon).", "rev-vdW-DF2 single point in our DFT code, with a search for lower electronic states, 5 runs (87 to 108 atoms): 92 to 1,332 s each on 16 vCPUs (AMD EPYC, Intel Xeon).", "RPBE single point in our DFT code, with a search for lower electronic states, 5 runs (87 to 108 atoms): 75 to 1,486 s each on 16 vCPUs (AMD EPYC, Intel Xeon).", "HSE06-D3(BJ) single point in our DFT code, with a search for lower electronic states, 3 runs (87 to 90 atoms): 19 to 24 s each on one H200.", "anneals by molecular dynamics, and relaxations with a learned potential, and not DFT, 4 runs (87 to 108 atoms): 73 to 147 s each on one shared H100.", "HSE06-D3(BJ) single point in our DFT code, with a search for lower electronic states, 2 runs (99 to 108 atoms): 49 to 57 s each on one H100.", "search for a molecule's low forms with the learned potential OrbMol-v2, 3 runs (3 to 21 atoms): 11 to 36 s each on 8 vCPUs (AMD EPYC, Intel Xeon).", "r²SCAN+rVV10 relaxation of a molecule in our DFT code, with the learned potential OrbMol-v2 choosing the steps, 4 runs (3 to 21 atoms): 17 to 372 s each on 16 vCPUs (AMD EPYC, Intel Xeon).", "r²SCAN+rVV10 single point of a molecule in our DFT code, with a search for lower electronic states, 2 runs (3 to 9 atoms): 41 to 78 s each on 8 vCPUs (AMD EPYC).", "rev-vdW-DF2 single point of a molecule in our DFT code, with a search for lower electronic states, 2 runs (3 to 9 atoms): 22 to 66 s each on 8 vCPUs (AMD EPYC).", "RPBE single point of a molecule in our DFT code, with a search for lower electronic states, 2 runs (3 to 9 atoms): 12 to 74 s each on 8 vCPUs (AMD EPYC).", "HSE06-D3(BJ) single point of a molecule in our DFT code, with a search for lower electronic states (9 atoms): 29 s on 8 vCPUs (AMD EPYC).", "ωB97M-V single point of a molecule in our DFT code, with a search for lower electronic states (9 atoms): 81 s on 8 vCPUs (AMD EPYC).", "r²SCAN+rVV10 single point of a molecule in our DFT code, with a search for lower electronic states, 2 runs (21 atoms): 132 to 183 s each on 16 vCPUs (Intel Xeon 6975P-C).", "rev-vdW-DF2 single point of a molecule in our DFT code, with a search for lower electronic states (21 atoms): 102 s on 16 vCPUs (Intel Xeon).", "RPBE single point of a molecule in our DFT code, with a search for lower electronic states (21 atoms): 24 s on 16 vCPUs (AMD EPYC).", "HSE06-D3(BJ) single point of a molecule in our DFT code, with a search for lower electronic states (21 atoms): 16 s on one H100.", "ωB97M-V single point of a molecule in our DFT code, with a search for lower electronic states (21 atoms): 22 s on one H100.", "HSE06-D3(BJ) single point of a molecule in our DFT code, with a search for lower electronic states (3 atoms): 17 s on one H200.", "ωB97M-V single point of a molecule in our DFT code, with a search for lower electronic states (3 atoms): 19 s on one H200.", "r²SCAN+rVV10 single point of the bulk crystal in our DFT code, with a search for lower electronic states (3 atoms): 8 s on 16 vCPUs (AMD EPYC).", "rev-vdW-DF2 single point of the bulk crystal in our DFT code, with a search for lower electronic states (3 atoms): 7 s on 16 vCPUs (AMD EPYC).", "RPBE single point of the bulk crystal in our DFT code, with a search for lower electronic states (3 atoms): 7 s on 16 vCPUs (AMD EPYC).", "HSE06-D3(BJ) single point of the bulk crystal in our DFT code, with a search for lower electronic states (3 atoms): 12 s on one H100."]}